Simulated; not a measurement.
{"formula": "Ti2CS", "space_group": "P6_3/mmc", "property": "sound speeds, the Debye temperature, and rough estimates of the thermal conductivity", "method": {"name": "Christoffel's equation for sound, starting from the crystal as relaxed in AM05", "program": "VASP 6.6.1", "run_in": "AM05", "by_quantity": ["Debye temperature, longitudinal speed of sound, transverse speed of sound: AM05, from the elastic constants"], "in_general": "The elastic constants, from strained cells in the ground state's own method, give the speeds and the Debye temperature. Cahill's model gives the conductivity of a glass, and Slack's formula a rough one for the crystal, with no scattering calculated and the anharmonicity guessed from Poisson's ratio. In our test on 51 measured crystals, with r²SCAN's elastic constants, Slack's was typically off by a factor of 2.6, either way. The ground state's own program gives the stresses. Our own scripts fit the elastic constants to them, and apply the published formulas."}, "values": {"longitudinal_sound_speed_of_a_polycrystal_in_km/s": 9.01, "shear_sound_speed_of_a_polycrystal_in_km/s": 5.51, "Debye_mean_of_the_sound_speeds_in_km/s": 6.06, "highest_sound_speed_in_any_direction_in_km/s": 9.38, "lowest_sound_speed_in_any_direction_in_km/s": 5.11, "acoustic_impedance_of_a_polycrystal_in_MRayl": 43.4, "Debye_temperature_from_the_elastic_constants_in_K": 787, "least_lattice_thermal_conductivity_at_300_K_by_Cahill's_model_in_W/(m_K)": 1.49, "lattice_thermal_conductivity_at_300_K_by_Slack's_formula_in_W/(m_K)": null}, "structure": {"cell": {"a": 3.16, "c": 11.143}, "sites": [["Ti", "4f", "1/3", "2/3", 0.5997], ["C", "2a", 0, 0, 0], ["S", "2c", "1/3", "2/3", 0.25]], "relaxed_in": "AM05", "starting_structure": "a measured one from the Crystallography Open Database"}, "notes_on_the_results": {"notes": ["Sound, from the elastic constants by VASP's AM05: in a polycrystal 9.01 km/s lengthwise and 5.51 in shear, from a bulk modulus of 196 GPa, a shear modulus of 146 GPa and a density of 4.82 g/cm³. Its acoustic impedance is 43.4 MRayl.", "The three waves' speeds in km/s are 8.61, 6.13 and 5.11 along a; 8.89, 6.13 and 6.13 along c. Over all directions they range from 5.11 to 9.38.", "Debye temperature: 787 K, from a mean speed of 6.06 km/s, which is over the single crystal's directions and weights the slowest waves most.", "Cahill's model gives 1.49 W/(m K) at 300 K for the conductivity that its lattice would have as a glass, which is roughly the least that it could have.", "In AM05 it is a metal, whose electrons carry and scatter heat, so Slack's estimate is left out."]}, "run_times": {"this_calculation": ["The learned potential PET-OMat, finite-difference Hessian to precondition DFT's relaxation, 4 runs (8 atoms): 8 to 10 s each on 4 vCPUs (Intel Xeon), summing to 36 s.", "VASP, AM05 relaxation in a fixed cell for the elastic constants, 4 runs (8 atoms, 2,646 k-points): from 4.5 min (2 steps) to 21 min (3 steps) on 16 vCPUs, summing to 49 min.", "Together these used 13 vCPU-hours."]}}